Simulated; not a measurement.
{"series": "on Ge(100)-(2×1), with one H on each dimer atom: SiH₂L₂ binds at Ge–H and loses L as HL", "what_changes": "the ligand L", "about": "These values are gathered from the members' own records, and the series may have further members that aren't given here. A pair of members is compared in the methods that have both. The methods disagree on it if two put it in opposite orders, each by more than any stated margin, and it's otherwise too close to tell if one is within that margin. Signs are counted likewise. A percentage is null where the mean size is within the margin. Agreement between methods doesn't show that they're right.", "quantities": [{"quantity": "the barrier from the lowest earlier minimum on the surface to the saddle, in eV", "methods_and_checks": [{"for": ["Cl"], "about": "Plane-wave PAW DFT on slabs in the DFT code, with no zero-point terms. A learned potential proposed the structures, r²SCAN+rVV10 converged them, and any other method is a single point on those. This sort of step hasn't been checked against measurements. Where 17 of our saddles' energies from the gas were set against experiments, mostly for small molecules on silicon and metals, r²SCAN+rVV10 was off by 0.38 eV on average (70% of their mean size), and too low in 16. On the same structures the error was 0.30 eV (55%) in rev-vdW-DF2, 0.28 eV (51%) in RPBE. RPBE has no dispersion term, so can put a state that dispersion binds, as it does a large adsorbed molecule, far too high. The methods' agreement is therefore also counted without it. A value “on a cluster” is a hybrid's on the slab, corrected to the named method on a cluster that is cut from it, and so isn't independent of that hybrid's."}, {"for": ["NEt₂"], "about": "Plane-wave PAW DFT on slabs in the DFT code, with no zero-point terms. A learned potential proposed the structures, r²SCAN+rVV10 converged them, and any other method is a single point on those. This sort of step hasn't been checked against measurements. Where 17 of our saddles' energies from the gas were set against experiments, mostly for small molecules on silicon and metals, r²SCAN+rVV10 was off by 0.38 eV on average (70% of their mean size), and too low in 16. On the same structures the error was 0.30 eV (55%) in rev-vdW-DF2, 0.28 eV (51%) in RPBE. RPBE has no dispersion term, so can put a state that dispersion binds, as it does a large adsorbed molecule, far too high. The methods' agreement is therefore also counted without it."}], "members": [{"member": "Cl", "r²SCAN+rVV10": 1.67, "CCSD(T) on a cluster": 1.96, "HSE06-D3(BJ)": 1.69, "rev-vdW-DF2": 1.52, "RPBE": 1.84, "ωB97M-V": 1.93}, {"member": "NEt₂", "note": "Its own record lists a doubt.", "r²SCAN+rVV10": 0.6, "HSE06-D3(BJ)": 0.57, "rev-vdW-DF2": 0.51, "RPBE": 0.51, "ωB97M-V": 0.76}], "agreement": {"margin": 0.03, "all methods but CCSD(T) on a cluster and RPBE": {"on_each_member's_sign": {"agree": 2, "disagree": 0}, "on_each_pair's_order": {"agree": 1, "disagree": 0}}, "all methods": {"on_each_member's_sign": {"agree": 2, "disagree": 0}, "on_each_pair's_order": {"agree": 1, "disagree": 0}}, "HSE06-D3(BJ) against r²SCAN+rVV10": {"on_each_member's_sign": {"agree": 2, "disagree": 0}, "on_each_pair's_order": {"agree": 1, "disagree": 0}, "mean_difference": -0.005, "mean_absolute_difference_as_percent_of_the_mean_size": 2.2, "mean_absolute_difference_in_changes_between_members_as_percent_of_their_mean_size": 4.7}, "rev-vdW-DF2 against r²SCAN+rVV10": {"on_each_member's_sign": {"agree": 2, "disagree": 0}, "on_each_pair's_order": {"agree": 1, "disagree": 0}, "mean_difference": -0.12, "mean_absolute_difference_as_percent_of_the_mean_size": 10.6, "mean_absolute_difference_in_changes_between_members_as_percent_of_their_mean_size": 5.6}, "ωB97M-V against r²SCAN+rVV10": {"on_each_member's_sign": {"agree": 2, "disagree": 0}, "on_each_pair's_order": {"agree": 1, "disagree": 0}, "mean_difference": 0.21, "mean_absolute_difference_as_percent_of_the_mean_size": 18.5, "mean_absolute_difference_in_changes_between_members_as_percent_of_their_mean_size": 9.3}, "RPBE against r²SCAN+rVV10": {"on_each_member's_sign": {"agree": 2, "disagree": 0}, "on_each_pair's_order": {"agree": 1, "disagree": 0}, "mean_difference": 0.04, "mean_absolute_difference_as_percent_of_the_mean_size": 11.5, "mean_absolute_difference_in_changes_between_members_as_percent_of_their_mean_size": 24.3}}}, {"quantity": "the largest rise on the whole way from the reactants to the products, any desorption included, in eV", "methods_and_checks": [{"for": ["Cl"], "about": "Plane-wave PAW DFT on slabs in the DFT code, with no zero-point terms. A learned potential proposed the structures, r²SCAN+rVV10 converged them, and any other method is a single point on those. This sort of step hasn't been checked against measurements. Where 17 of our saddles' energies from the gas were set against experiments, mostly for small molecules on silicon and metals, r²SCAN+rVV10 was off by 0.38 eV on average (70% of their mean size), and too low in 16. On the same structures the error was 0.30 eV (55%) in rev-vdW-DF2, 0.28 eV (51%) in RPBE. RPBE has no dispersion term, so can put a state that dispersion binds, as it does a large adsorbed molecule, far too high. The methods' agreement is therefore also counted without it. A value “on a cluster” is a hybrid's on the slab, corrected to the named method on a cluster that is cut from it, and so isn't independent of that hybrid's."}, {"for": ["NEt₂"], "about": "Plane-wave PAW DFT on slabs in the DFT code, with no zero-point terms. A learned potential proposed the structures, r²SCAN+rVV10 converged them, and any other method is a single point on those. This sort of step hasn't been checked against measurements. Where 17 of our saddles' energies from the gas were set against experiments, mostly for small molecules on silicon and metals, r²SCAN+rVV10 was off by 0.38 eV on average (70% of their mean size), and too low in 16. On the same structures the error was 0.30 eV (55%) in rev-vdW-DF2, 0.28 eV (51%) in RPBE. RPBE has no dispersion term, so can put a state that dispersion binds, as it does a large adsorbed molecule, far too high. The methods' agreement is therefore also counted without it."}], "members": [{"member": "Cl", "r²SCAN+rVV10": 1.67, "CCSD(T) on a cluster": 1.96, "HSE06-D3(BJ)": 1.69, "rev-vdW-DF2": 1.52, "RPBE": 2.1, "ωB97M-V": 1.93}, {"member": "NEt₂", "note": "Its own record lists a doubt.", "r²SCAN+rVV10": 0.6, "HSE06-D3(BJ)": 0.57, "rev-vdW-DF2": 0.51, "RPBE": 1.08, "ωB97M-V": 0.76}], "agreement": {"margin": 0.03, "all methods but CCSD(T) on a cluster and RPBE": {"on_each_member's_sign": {"agree": 2, "disagree": 0}, "on_each_pair's_order": {"agree": 1, "disagree": 0}}, "all methods": {"on_each_member's_sign": {"agree": 2, "disagree": 0}, "on_each_pair's_order": {"agree": 1, "disagree": 0}}, "HSE06-D3(BJ) against r²SCAN+rVV10": {"on_each_member's_sign": {"agree": 2, "disagree": 0}, "on_each_pair's_order": {"agree": 1, "disagree": 0}, "mean_difference": -0.005, "mean_absolute_difference_as_percent_of_the_mean_size": 2.2, "mean_absolute_difference_in_changes_between_members_as_percent_of_their_mean_size": 4.7}, "rev-vdW-DF2 against r²SCAN+rVV10": {"on_each_member's_sign": {"agree": 2, "disagree": 0}, "on_each_pair's_order": {"agree": 1, "disagree": 0}, "mean_difference": -0.12, "mean_absolute_difference_as_percent_of_the_mean_size": 10.6, "mean_absolute_difference_in_changes_between_members_as_percent_of_their_mean_size": 5.6}, "ωB97M-V against r²SCAN+rVV10": {"on_each_member's_sign": {"agree": 2, "disagree": 0}, "on_each_pair's_order": {"agree": 1, "disagree": 0}, "mean_difference": 0.21, "mean_absolute_difference_as_percent_of_the_mean_size": 18.5, "mean_absolute_difference_in_changes_between_members_as_percent_of_their_mean_size": 9.3}, "RPBE against r²SCAN+rVV10": {"on_each_member's_sign": {"agree": 2, "disagree": 0}, "on_each_pair's_order": {"agree": 1, "disagree": 0}, "mean_difference": 0.455, "mean_absolute_difference_as_percent_of_the_mean_size": 40.1, "mean_absolute_difference_in_changes_between_members_as_percent_of_their_mean_size": 4.7}}}, {"quantity": "the saddle's energy from the gas, in eV", "methods_and_checks": [{"for": ["Cl"], "about": "Plane-wave PAW DFT on slabs in the DFT code, with no zero-point terms. A learned potential proposed the structures, r²SCAN+rVV10 converged them, and any other method is a single point on those. This sort of step hasn't been checked against measurements. Where 17 of our saddles' energies from the gas were set against experiments, mostly for small molecules on silicon and metals, r²SCAN+rVV10 was off by 0.38 eV on average (70% of their mean size), and too low in 16. On the same structures the error was 0.30 eV (55%) in rev-vdW-DF2, 0.28 eV (51%) in RPBE. RPBE has no dispersion term, so can put a state that dispersion binds, as it does a large adsorbed molecule, far too high. The methods' agreement is therefore also counted without it. A value “on a cluster” is a hybrid's on the slab, corrected to the named method on a cluster that is cut from it, and so isn't independent of that hybrid's."}, {"for": ["NEt₂"], "about": "Plane-wave PAW DFT on slabs in the DFT code, with no zero-point terms. A learned potential proposed the structures, r²SCAN+rVV10 converged them, and any other method is a single point on those. This sort of step hasn't been checked against measurements. Where 17 of our saddles' energies from the gas were set against experiments, mostly for small molecules on silicon and metals, r²SCAN+rVV10 was off by 0.38 eV on average (70% of their mean size), and too low in 16. On the same structures the error was 0.30 eV (55%) in rev-vdW-DF2, 0.28 eV (51%) in RPBE. RPBE has no dispersion term, so can put a state that dispersion binds, as it does a large adsorbed molecule, far too high. The methods' agreement is therefore also counted without it."}], "members": [{"member": "Cl", "r²SCAN+rVV10": 1.38, "CCSD(T) on a cluster": 1.6, "HSE06-D3(BJ)": 1.25, "rev-vdW-DF2": 1.26, "RPBE": 2.1, "ωB97M-V": 1.57}, {"member": "NEt₂", "note": "Its own record lists a doubt.", "r²SCAN+rVV10": -0.03, "HSE06-D3(BJ)": -0.22, "rev-vdW-DF2": -0.07, "RPBE": 1.08, "ωB97M-V": 0.0}], "agreement": {"margin": 0.03, "all methods but CCSD(T) on a cluster and RPBE": {"on_each_member's_sign": {"agree": 1, "disagree": 0, "too_close_to_tell": 1}, "on_each_pair's_order": {"agree": 1, "disagree": 0}}, "all methods": {"on_each_member's_sign": {"agree": 1, "disagree": 1}, "on_each_pair's_order": {"agree": 1, "disagree": 0}}, "HSE06-D3(BJ) against r²SCAN+rVV10": {"on_each_member's_sign": {"agree": 1, "disagree": 0, "too_close_to_tell": 1}, "on_each_pair's_order": {"agree": 1, "disagree": 0}, "mean_difference": -0.16, "mean_absolute_difference_as_percent_of_the_mean_size": 22.7, "mean_absolute_difference_in_changes_between_members_as_percent_of_their_mean_size": 4.3}, "rev-vdW-DF2 against r²SCAN+rVV10": {"on_each_member's_sign": {"agree": 1, "disagree": 0, "too_close_to_tell": 1}, "on_each_pair's_order": {"agree": 1, "disagree": 0}, "mean_difference": -0.08, "mean_absolute_difference_as_percent_of_the_mean_size": 11.3, "mean_absolute_difference_in_changes_between_members_as_percent_of_their_mean_size": 5.7}, "ωB97M-V against r²SCAN+rVV10": {"on_each_member's_sign": {"agree": 1, "disagree": 0, "too_close_to_tell": 1}, "on_each_pair's_order": {"agree": 1, "disagree": 0}, "mean_difference": 0.11, "mean_absolute_difference_as_percent_of_the_mean_size": 15.6, "mean_absolute_difference_in_changes_between_members_as_percent_of_their_mean_size": 11.3}, "RPBE against r²SCAN+rVV10": {"on_each_member's_sign": {"agree": 1, "disagree": 0, "too_close_to_tell": 1}, "on_each_pair's_order": {"agree": 1, "disagree": 0}, "mean_difference": 0.915, "mean_absolute_difference_as_percent_of_the_mean_size": 129.8, "mean_absolute_difference_in_changes_between_members_as_percent_of_their_mean_size": 27.7}}}, {"quantity": "the adsorption energy, in eV", "methods_and_checks": [{"for": ["Cl"], "about": "Plane-wave PAW DFT on slabs in the DFT code, with no zero-point terms. A learned potential proposed the structures, r²SCAN+rVV10 converged them, and any other method is a single point on those. This sort of step hasn't been checked against measurements. Where 17 of our saddles' energies from the gas were set against experiments, mostly for small molecules on silicon and metals, r²SCAN+rVV10 was off by 0.38 eV on average (70% of their mean size), and too low in 16. On the same structures the error was 0.30 eV (55%) in rev-vdW-DF2, 0.28 eV (51%) in RPBE. RPBE has no dispersion term, so can put a state that dispersion binds, as it does a large adsorbed molecule, far too high. The methods' agreement is therefore also counted without it. A value “on a cluster” is a hybrid's on the slab, corrected to the named method on a cluster that is cut from it, and so isn't independent of that hybrid's."}, {"for": ["NEt₂"], "about": "Plane-wave PAW DFT on slabs in the DFT code, with no zero-point terms. A learned potential proposed the structures, r²SCAN+rVV10 converged them, and any other method is a single point on those. This sort of step hasn't been checked against measurements. Where 17 of our saddles' energies from the gas were set against experiments, mostly for small molecules on silicon and metals, r²SCAN+rVV10 was off by 0.38 eV on average (70% of their mean size), and too low in 16. On the same structures the error was 0.30 eV (55%) in rev-vdW-DF2, 0.28 eV (51%) in RPBE. RPBE has no dispersion term, so can put a state that dispersion binds, as it does a large adsorbed molecule, far too high. The methods' agreement is therefore also counted without it."}], "members": [{"member": "Cl", "r²SCAN+rVV10": -0.29, "CCSD(T) on a cluster": -0.36, "HSE06-D3(BJ)": -0.44, "rev-vdW-DF2": -0.26, "RPBE": 0.26, "ωB97M-V": -0.37}, {"member": "NEt₂", "note": "Its own record lists a doubt.", "r²SCAN+rVV10": -0.63, "HSE06-D3(BJ)": -0.79, "rev-vdW-DF2": -0.58, "RPBE": 0.57, "ωB97M-V": -0.76}], "agreement": {"margin": 0.03, "all methods but CCSD(T) on a cluster and RPBE": {"on_each_member's_sign": {"agree": 2, "disagree": 0}, "on_each_pair's_order": {"agree": 1, "disagree": 0}}, "all methods": {"on_each_member's_sign": {"agree": 0, "disagree": 2}, "on_each_pair's_order": {"agree": 0, "disagree": 1}}, "HSE06-D3(BJ) against r²SCAN+rVV10": {"on_each_member's_sign": {"agree": 2, "disagree": 0}, "on_each_pair's_order": {"agree": 1, "disagree": 0}, "mean_difference": -0.155, "mean_absolute_difference_as_percent_of_the_mean_size": 33.7, "mean_absolute_difference_in_changes_between_members_as_percent_of_their_mean_size": 2.9}, "rev-vdW-DF2 against r²SCAN+rVV10": {"on_each_member's_sign": {"agree": 2, "disagree": 0}, "on_each_pair's_order": {"agree": 1, "disagree": 0}, "mean_difference": 0.04, "mean_absolute_difference_as_percent_of_the_mean_size": 8.7, "mean_absolute_difference_in_changes_between_members_as_percent_of_their_mean_size": 5.9}, "ωB97M-V against r²SCAN+rVV10": {"on_each_member's_sign": {"agree": 2, "disagree": 0}, "on_each_pair's_order": {"agree": 1, "disagree": 0}, "mean_difference": -0.105, "mean_absolute_difference_as_percent_of_the_mean_size": 22.8, "mean_absolute_difference_in_changes_between_members_as_percent_of_their_mean_size": 14.7}, "RPBE against r²SCAN+rVV10": {"on_each_member's_sign": {"agree": 0, "disagree": 2}, "on_each_pair's_order": {"agree": 0, "disagree": 1}, "mean_difference": 0.875, "mean_absolute_difference_as_percent_of_the_mean_size": 190.2, "mean_absolute_difference_in_changes_between_members_as_percent_of_their_mean_size": 191.2}}}, {"quantity": "the reaction energy, in eV", "methods_and_checks": [{"for": ["Cl"], "about": "Plane-wave PAW DFT on slabs in the DFT code, with no zero-point terms. A learned potential proposed the structures, r²SCAN+rVV10 converged them, and any other method is a single point on those. This sort of step hasn't been checked against measurements. Where 17 of our saddles' energies from the gas were set against experiments, mostly for small molecules on silicon and metals, r²SCAN+rVV10 was off by 0.38 eV on average (70% of their mean size), and too low in 16. On the same structures the error was 0.30 eV (55%) in rev-vdW-DF2, 0.28 eV (51%) in RPBE. RPBE has no dispersion term, so can put a state that dispersion binds, as it does a large adsorbed molecule, far too high. The methods' agreement is therefore also counted without it. A value “on a cluster” is a hybrid's on the slab, corrected to the named method on a cluster that is cut from it, and so isn't independent of that hybrid's."}, {"for": ["NEt₂"], "about": "Plane-wave PAW DFT on slabs in the DFT code, with no zero-point terms. A learned potential proposed the structures, r²SCAN+rVV10 converged them, and any other method is a single point on those. This sort of step hasn't been checked against measurements. Where 17 of our saddles' energies from the gas were set against experiments, mostly for small molecules on silicon and metals, r²SCAN+rVV10 was off by 0.38 eV on average (70% of their mean size), and too low in 16. On the same structures the error was 0.30 eV (55%) in rev-vdW-DF2, 0.28 eV (51%) in RPBE. RPBE has no dispersion term, so can put a state that dispersion binds, as it does a large adsorbed molecule, far too high. The methods' agreement is therefore also counted without it."}], "members": [{"member": "Cl", "r²SCAN+rVV10": 0.52, "CCSD(T) on a cluster": 0.45, "HSE06-D3(BJ)": 0.32, "rev-vdW-DF2": 0.45, "RPBE": 0.67, "ωB97M-V": 0.51}, {"member": "NEt₂", "note": "Its own record lists a doubt.", "r²SCAN+rVV10": -0.1, "HSE06-D3(BJ)": -0.32, "rev-vdW-DF2": -0.13, "RPBE": 0.09, "ωB97M-V": -0.07}], "agreement": {"margin": 0.03, "all methods but CCSD(T) on a cluster and RPBE": {"on_each_member's_sign": {"agree": 2, "disagree": 0}, "on_each_pair's_order": {"agree": 1, "disagree": 0}}, "all methods": {"on_each_member's_sign": {"agree": 1, "disagree": 1}, "on_each_pair's_order": {"agree": 1, "disagree": 0}}, "HSE06-D3(BJ) against r²SCAN+rVV10": {"on_each_member's_sign": {"agree": 2, "disagree": 0}, "on_each_pair's_order": {"agree": 1, "disagree": 0}, "mean_difference": -0.21, "mean_absolute_difference_as_percent_of_the_mean_size": 67.7, "mean_absolute_difference_in_changes_between_members_as_percent_of_their_mean_size": 3.2}, "rev-vdW-DF2 against r²SCAN+rVV10": {"on_each_member's_sign": {"agree": 2, "disagree": 0}, "on_each_pair's_order": {"agree": 1, "disagree": 0}, "mean_difference": -0.05, "mean_absolute_difference_as_percent_of_the_mean_size": 16.1, "mean_absolute_difference_in_changes_between_members_as_percent_of_their_mean_size": 6.5}, "ωB97M-V against r²SCAN+rVV10": {"on_each_member's_sign": {"agree": 2, "disagree": 0}, "on_each_pair's_order": {"agree": 1, "disagree": 0}, "mean_difference": 0.01, "mean_absolute_difference_as_percent_of_the_mean_size": 6.5, "mean_absolute_difference_in_changes_between_members_as_percent_of_their_mean_size": 6.5}, "RPBE against r²SCAN+rVV10": {"on_each_member's_sign": {"agree": 1, "disagree": 1}, "on_each_pair's_order": {"agree": 1, "disagree": 0}, "mean_difference": 0.17, "mean_absolute_difference_as_percent_of_the_mean_size": 54.8, "mean_absolute_difference_in_changes_between_members_as_percent_of_their_mean_size": 6.5}}}]}